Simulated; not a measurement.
{"molecule": "AsO2Br", "what": "The cross section and rate for the ionisation of bromodioxoarsenic by electrons, with its polarisability, in the gas", "formula": "AsBrO2", "about": "Each species is calculated as one molecule in vacuum, in its lowest form found. Molecules are chosen to fill series, and some have never been made.", "series": ["The ions of MO2Br, in the gas", "The ions of AsO2X, in the gas", "The ions of AsOₙBr, in the gas"], "method": {"structure": "The lowest form found of the neutral, a singlet, from starts that the learned potential OrbMol-v2 proposed. It was relaxed in ωB97X-D3(BJ), in PySCF.", "cross_section": "The binary-encounter-Bethe (BEB) model of Kim and Rudd (Phys. Rev. A 50, 3954), a formula with no fitted constant, on the binding and kinetic energies of Hartree–Fock orbitals from PySCF 2.15.1. Those are in def2-TZVP. The level with the largest share (35%) of the orbital that ωB97X-D3(BJ)'s ion lacks is moved to ωB97M-V's vertical ionisation energy, as is any that lies above that, and the others keep Hartree–Fock's energies, which are often too deep. The rates depend strongly on those levels, so they're rougher than the peak. It's the total over all the ions that a collision gives, but leaves out excitation followed by autoionisation. Orbitals of like energies are listed together. Atoms beyond Ne have that basis uncontracted, and SBKJC core potentials, after Huo and Kim (Chem. Phys. Lett. 319, 576). Ionisation from those cores is left out.", "on_G₀W₀'s_levels": "The same sum, on ωB97X-D3(BJ)'s orbitals in that basis, with their binding energies from PySCF's G₀W₀ (density-fitted, by analytic continuation), and with no level moved. Each estimates a band of the photoelectron spectrum, without spin–orbit coupling, though beyond about 20 eV a real band often breaks up into satellites. Levels that DFT puts deeper than 40 eV only keep DFT's energies, and are marked so. A level's make-up is Löwdin's, in the free atoms' orbitals.", "dipole_and_polarisability": "ωB97M-V without its VV10 term, in PySCF, with all electrons in x2c-TZVPPall and diffuse functions. The polarisability is the electronic part alone, from the dipole in small static fields."}, "checks_against_measurements": ["On 13 measured peak cross sections of main-group molecules (etchants, CO2 and halides of Si, Ga, Ge and Sn), BEB on Hartree–Fock's levels is off by a mean of 1.54 Å² (20.6%), and it misses the limits that were set beforehand (20% in values, 50% in their differences, and 85% of those with the right sign). Its mean signed error is -9.8%, and its largest is 3.71 Å². Its differences between related molecules are 38% off, and 10 of the 11 that are clearly not zero have the right sign. On those 13, BEB on G₀W₀'s levels is off by 22.7%, and misses the limits too. On 7 more (alcohols, oxides of nitrogen and C2H2), which are too few to judge, the two are off by 12.5% and 20.6%, or 16.1% and 19.5% with a rough value for SiMe4.", "The rates, and the cross sections away from the peak, aren't checked.", "On 240 measured photoelectron bands up to 20 eV, of 50 small closed-shell molecules with no metal (matched in order), G₀W₀ is off by a mean of 0.24 eV (1.6%) and at most 1.0 eV, which passes the limit of 3% that was set beforehand. On 58 measured first bands of closed shells, many with heavy atoms, G₀W₀ is off by a mean of 0.15 eV (1.3%) and at most 0.5 eV, which passes the limit of 3% that was set beforehand. Radicals' aren't checked.", "On 16 measured polarisabilities (of hydrides, halides, three metallocenes and OsO4), ωB97M-V is off by a mean of 0.31 Å³ (3.6%), which passes the limit of 6% that was set beforehand, as do its trends. It had no case like this one, so this counts as unchecked."], "vertical_ionisation_energy_eV": {"ωB97M-V": 11.78, "PBE0-D3(BJ)": 11.57, "r²SCAN-D4": 11.28, "B2GP-PLYP-D3(BJ)": 11.92, "CCSD(T)": 11.86}, "Hartree–Fock_orbitals_[binding_eV,kinetic_eV,electrons]": [[13.0, 27.3, 2], [13.2, 22.8, 2], [13.5, 57.3, 2], [13.6, 47.1, 2], [14.2, 56.3, 2, "moved to the ionisation energy"], [15.8, 39.7, 2], [16.2, 53.0, 2], [16.9, 39.3, 2], [21.1, 39.3, 2], [30.1, 14.9, 2], [35.7, 74.4, 2], [37.0, 63.0, 2], [560.6, 794.7, 4]], "BEB_cross_section_Å²": {"12 eV": 0.013, "15 eV": 0.648, "20 eV": 2.51, "30 eV": 5.36, "50 eV": 7.92, "70 eV": 8.64, "100 eV": 8.6, "200 eV": 7.05, "500 eV": 4.23, "1000 eV": 2.59}, "its_peak": {"eV": 82, "Å²": 8.71}, "BEB_rate_coefficient_for_Maxwellian_electrons_m³_per_s": {"kT = 2 eV": {"value": 8.5e-17, "with_the_methods'_highest_and_lowest_ionisation_energies": [8.3e-17, 9.5e-17]}, "kT = 3 eV": {"value": 1e-15, "with_the_methods'_highest_and_lowest_ionisation_energies": [9.9e-16, 1.1e-15]}, "kT = 5 eV": {"value": 8.4e-15, "with_the_methods'_highest_and_lowest_ionisation_energies": [8.4e-15, 8.7e-15]}, "kT = 10 eV": {"value": 5.2e-14, "with_the_methods'_highest_and_lowest_ionisation_energies": [5.2e-14, 5.3e-14]}}, "on_G₀W₀'s_levels": {"G₀W₀_levels_[binding_eV,kinetic_eV,electrons,make-up]": [[11.8, 47.4, 2, "60% O 2p, 40% Br 4p"], [12.2, 60.0, 2, "98% O 2p"], [12.3, 51.2, 2, "72% O 2p, 26% Br 4p"], [12.4, 25.0, 2, "84% Br 4p"], [12.8, 38.6, 2, "52% Br 4p, 47% O 2p"], [14.5, 36.1, 2, "51% O 2p, 36% As 4p"], [14.7, 55.2, 2, "73% O 2p"], [15.3, 37.9, 2, "45% O 2p, 25% Br 4p"], [19.1, 40.4, 2, "28% As 4s, 25% O 2p"], [26.1, 16.2, 2, "82% Br 4s"], [29.9, 75.4, 2, "75% O 2s, 21% As 4p"], [31.3, 59.6, 2, "65% O 2s, 25% As 4s"], [524.0, 793.9, 4, "100% O 1s", "DFT's"]], "BEB_cross_section_Å²": {"12 eV": 0.0101, "15 eV": 0.965, "20 eV": 3.17, "30 eV": 6.29, "50 eV": 9.05, "70 eV": 9.75, "100 eV": 9.64, "200 eV": 7.82, "500 eV": 4.66, "1000 eV": 2.84}, "its_peak": {"eV": 79, "Å²": 9.8}, "BEB_rate_coefficient_for_Maxwellian_electrons_m³_per_s": {"kT = 2 eV": 1.3e-16, "kT = 3 eV": 1.4e-15, "kT = 5 eV": 1.1e-14, "kT = 10 eV": 6.2e-14}, "agreement": "Its first level, at 11.85 eV, is within 1% of ωB97M-V's vertical ionisation energy without its spin–orbit shift. Its peak is 13% above that on Hartree–Fock's levels, and its rate at kT = 3 eV is 36% above theirs."}, "in_ωB97M-V": {"dipole_moment_D": 2.48, "mean_polarisability_Å³": 8.39}, "atoms_in_ωB97X-D3(BJ)_Å": "As 0.000 0.000 0.000; O -0.384 -1.507 -0.363; O -0.408 1.424 -0.597; Br 1.431 0.151 1.740", "run_times": ["ωB97X-D3(BJ) relaxations of a neutral species, with its vibrations, and its single points in four functionals and with spin–orbit coupling, and its ions at that structure, its Hartree–Fock orbitals and its dipole in small fields, in PySCF (4 atoms): 330 s on 4 vCPUs (AMD EPYC).", "ωB97X-D3(BJ) single points of a neutral and its cation, with the neutral's Hartree–Fock orbitals and G0W0 levels, in PySCF (4 atoms): 53 s on 4 vCPUs (AMD EPYC)."]}